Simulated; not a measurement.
{"formula": "Ce3Ni13B2", "space_group": "P6/mmm", "property": "shifts of the vibrations at Γ with pressure", "method": {"name": "harmonic modes at Γ, from force constants by displacements in r²SCAN, in cells with 2% less and more volume, with the shape and atoms relaxed, in the same magnetic order", "program": "The DFT code, with our own scripts for the modes and their slopes", "known_error": "In our only test on a metal, Sb, the slope was nearly twice the measured one, while in 14 insulators without moments, half of 62 measured slopes, all under 10 cm⁻¹ per GPa, were met within 0.4."}, "notes": ["A Grüneisen parameter is −d ln ν/d ln V, and a slope is that times the frequency over the bulk modulus, both at zero pressure and 0 K.", "In our tests, two codes' Grüneisen parameters differed by up to 0.15 for lines above 170 cm⁻¹, and mostly by up to 0.4 for those from 90 to 150, and none under 90 was compared. For a line near 90 cm⁻¹ that pressure softens fast, they were −5.9 and −4.4.", "In our tests on 20 non-magnetic metals in r²SCAN, 1.5 times the k-points along each axis changed the highest line's Grüneisen parameter by 3% or less in 18, and by 10 and 14% in the other two.", "The k-points can move a metal's low modes far: in our tests a denser mesh raised one by half in one metal, and made a large imaginary one real in another.", "The remaining notes are on the crystal's structure and ground state.", "r²SCAN leaves the 4f electron of trivalent Ce at the Fermi level, which can make an insulator a metal. A partly filled 4f shell has several states in r²SCAN, and a calculation can end in one that is up to 0.1 eV per atom above the lowest."], "caution": "Some of these results are doubtful; see the notes after them.", "values": {"highest_mode_slope_cm-1_per_GPa": 5.2, "highest_mode_gruneisen_parameter": 1.33, "least_gruneisen_parameter_of_modes_from_50_cm-1": null, "modes": [{"frequency_cm-1": 69, "symmetry": "E1u", "allowed_in": "infrared", "gruneisen_parameter": 1.7, "slope_cm-1_per_GPa": 0.8, "kinetic_energy_and_motion": "Ni 50%, Ce 48%"}, {"frequency_cm-1": 71, "symmetry": "E1g", "allowed_in": "Raman", "gruneisen_parameter": 1.4, "slope_cm-1_per_GPa": 0.7, "kinetic_energy_and_motion": "Ce 78%, Ni 22%"}, {"frequency_cm-1": 84, "symmetry": "A2u", "allowed_in": "infrared", "gruneisen_parameter": 1.2, "slope_cm-1_per_GPa": 0.6, "kinetic_energy_and_motion": "Ce 67%, Ni 32%"}, {"frequency_cm-1": 103, "symmetry": "E2u", "allowed_in": "neither Raman nor infrared", "gruneisen_parameter": 1.1, "slope_cm-1_per_GPa": 0.8, "kinetic_energy_and_motion": "Ni 100%"}, {"frequency_cm-1": 110, "symmetry": "B1u", "allowed_in": "neither Raman nor infrared", "gruneisen_parameter": -1.4, "slope_cm-1_per_GPa": -1.0, "kinetic_energy_and_motion": "Ni 100%"}, {"frequency_cm-1": 111, "symmetry": "E2g", "allowed_in": "Raman", "gruneisen_parameter": 1.9, "slope_cm-1_per_GPa": 1.3, "kinetic_energy_and_motion": "Ni 98%"}, {"frequency_cm-1": 114, "symmetry": "E1u", "allowed_in": "infrared", "gruneisen_parameter": 1.8, "slope_cm-1_per_GPa": 1.3, "kinetic_energy_and_motion": "Ni 54%, Ce 46%"}, {"frequency_cm-1": 115, "symmetry": "A1g", "allowed_in": "Raman", "gruneisen_parameter": 1.2, "slope_cm-1_per_GPa": 0.8, "kinetic_energy_and_motion": "Ce 100%"}, {"frequency_cm-1": 129, "symmetry": "A2u", "allowed_in": "infrared", "gruneisen_parameter": 1.3, "slope_cm-1_per_GPa": 1.1, "kinetic_energy_and_motion": "Ce 92%"}, {"frequency_cm-1": 131, "symmetry": "E1g", "allowed_in": "Raman", "gruneisen_parameter": 1.1, "slope_cm-1_per_GPa": 0.9, "kinetic_energy_and_motion": "Ni 86%"}, {"frequency_cm-1": 139, "symmetry": "B1u", "allowed_in": "neither Raman nor infrared", "gruneisen_parameter": -1.0, "slope_cm-1_per_GPa": -0.8, "kinetic_energy_and_motion": "Ni 100%"}, {"frequency_cm-1": 142, "symmetry": "B2g", "allowed_in": "neither Raman nor infrared", "gruneisen_parameter": -1.1, "slope_cm-1_per_GPa": -1.0, "kinetic_energy_and_motion": "Ni 100%"}, {"frequency_cm-1": 143, "symmetry": "E1u", "allowed_in": "infrared", "gruneisen_parameter": 1.1, "slope_cm-1_per_GPa": 1.0, "kinetic_energy_and_motion": "Ni 53%, Ce 47%"}, {"frequency_cm-1": 155, "symmetry": "E1g", "allowed_in": "Raman", "gruneisen_parameter": 1.4, "slope_cm-1_per_GPa": 1.4, "kinetic_energy_and_motion": "Ni 92%"}, {"frequency_cm-1": 160, "symmetry": "E1u", "allowed_in": "infrared", "gruneisen_parameter": 1.2, "slope_cm-1_per_GPa": 1.3, "kinetic_energy_and_motion": "Ni 77%, Ce 23%"}, {"frequency_cm-1": 180, "symmetry": "E2g", "allowed_in": "Raman", "gruneisen_parameter": 1.6, "slope_cm-1_per_GPa": 1.8, "kinetic_energy_and_motion": "Ni 96%"}, {"frequency_cm-1": 183, "symmetry": "A1g", "allowed_in": "Raman", "gruneisen_parameter": null, "slope_cm-1_per_GPa": null, "kinetic_energy_and_motion": "Ni 100%"}, {"frequency_cm-1": 186, "symmetry": "A2u", "allowed_in": "infrared", "gruneisen_parameter": 2.11, "slope_cm-1_per_GPa": 2.5, "kinetic_energy_and_motion": "Ni 91%"}, {"frequency_cm-1": 210, "symmetry": "E2u", "allowed_in": "neither Raman nor infrared", "gruneisen_parameter": 1.57, "slope_cm-1_per_GPa": 2.1, "kinetic_energy_and_motion": "Ni 100%"}, {"frequency_cm-1": 214, "symmetry": "B2u", "allowed_in": "neither Raman nor infrared", "gruneisen_parameter": 2.15, "slope_cm-1_per_GPa": 2.9, "kinetic_energy_and_motion": "Ni 100%"}, {"frequency_cm-1": 228, "symmetry": "E1u", "allowed_in": "infrared", "gruneisen_parameter": 2.03, "slope_cm-1_per_GPa": 2.9, "kinetic_energy_and_motion": "Ni 99%"}, {"frequency_cm-1": 231, "symmetry": "E2u", "allowed_in": "neither Raman nor infrared", "gruneisen_parameter": 2.27, "slope_cm-1_per_GPa": 3.3, "kinetic_energy_and_motion": "Ni 100%"}, {"frequency_cm-1": 235, "symmetry": "B1g", "allowed_in": "neither Raman nor infrared", "gruneisen_parameter": 1.87, "slope_cm-1_per_GPa": 2.8, "kinetic_energy_and_motion": "Ni 99%"}, {"frequency_cm-1": 245, "symmetry": "E1u", "allowed_in": "infrared", "gruneisen_parameter": 1.75, "slope_cm-1_per_GPa": 2.7, "kinetic_energy_and_motion": "Ni 97%"}, {"frequency_cm-1": 256, "symmetry": "E1g", "allowed_in": "Raman", "gruneisen_parameter": 1.99, "slope_cm-1_per_GPa": 3.2, "kinetic_energy_and_motion": "Ni 100%"}, {"frequency_cm-1": 273, "symmetry": "A1g", "allowed_in": "Raman", "gruneisen_parameter": 2.3, "slope_cm-1_per_GPa": 4.0, "kinetic_energy_and_motion": "Ni 100%"}, {"frequency_cm-1": 292, "symmetry": "A2u", "allowed_in": "infrared", "gruneisen_parameter": 2.36, "slope_cm-1_per_GPa": 4.4, "kinetic_energy_and_motion": "Ni 100%"}, {"frequency_cm-1": 298, "symmetry": "B1g", "allowed_in": "neither Raman nor infrared", "gruneisen_parameter": 2.33, "slope_cm-1_per_GPa": 4.4, "kinetic_energy_and_motion": "Ni 90%"}, {"frequency_cm-1": 311, "symmetry": "B2u", "allowed_in": "neither Raman nor infrared", "gruneisen_parameter": 2.35, "slope_cm-1_per_GPa": 4.6, "kinetic_energy_and_motion": "Ni 100%"}, {"frequency_cm-1": 342, "symmetry": "B2u", "allowed_in": "neither Raman nor infrared", "gruneisen_parameter": 2.1, "slope_cm-1_per_GPa": 4.5, "kinetic_energy_and_motion": "Ni 100%"}, {"frequency_cm-1": 503, "symmetry": "E1u", "allowed_in": "infrared", "gruneisen_parameter": 1.02, "slope_cm-1_per_GPa": 3.3, "kinetic_energy_and_motion": "B 93%; stretches Ni–B"}, {"frequency_cm-1": 545, "symmetry": "E2g", "allowed_in": "Raman", "gruneisen_parameter": 0.77, "slope_cm-1_per_GPa": 2.6, "kinetic_energy_and_motion": "B 95%; stretches Ni–B"}, {"frequency_cm-1": 603, "symmetry": "B1g", "allowed_in": "neither Raman nor infrared", "gruneisen_parameter": 1.36, "slope_cm-1_per_GPa": 5.2, "kinetic_energy_and_motion": "B 90%; stretches Ni–B"}, {"frequency_cm-1": 613, "symmetry": "A2u", "allowed_in": "infrared", "gruneisen_parameter": 1.33, "slope_cm-1_per_GPa": 5.2, "kinetic_energy_and_motion": "B 93%; stretches Ni–B"}], "bulk_modulus_GPa": 158, "percent_change_of_axes_for_1_percent_of_volume": {"a": 0.39, "c": 0.22}}, "structure": {"cell": {"a": 4.916, "c": 10.931}, "sites": [["Ce", "1a", 0, 0, 0], ["Ce", "2e", 0, 0, 0.3322], ["Ni", "3g", 0.5, 0, 0.5], ["Ni", "4h", "1/3", "2/3", 0.3183], ["Ni", "6i", 0.5, 0, 0.1333], ["B", "2c", "1/3", "2/3", 0]], "relaxed_in": "r²SCAN", "starting_structure": "a calculated one from the Materials Project"}, "ground_state": {"method": "r²SCAN", "program": "dft", "energy_above_hull_meV_per_atom": 10, "magnetic_order": "ferrimagnetic", "kind_of_order_is_decided_in_this_method": false}, "notes_on_the_results": {"notes": ["The line at 183 cm⁻¹ moves too unevenly on the two sides to have a single slope. Squeezing and stretching give Grüneisen parameters of 1.58 and 2.74. Any other figure for such a line is the mean of the two sides', and counts as no value.", "If it's really a metal, free electrons largely hide the infrared lines.", "Its stability wasn't tested further by a spectrum from frozen waves.", "The remaining notes are on the crystal's structure and ground state.", "DFT often gives a metal weak moments that the real one lacks, so this one's may not be real."]}, "run_times": {"this_property": ["r²SCAN relaxation in a fixed cell, 9 runs (18 atoms, 500 k-points, spin-polarised): from 2.6 min to 12 min (both of those: 4 steps) on 16 vCPUs, summing to 66 min.", "r²SCAN finite-difference Γ-point phonons with their ground state, 3 runs (18 atoms, 500 k-points, spin-polarised): 59 to 99 min each on 16 vCPUs (Intel Xeon), summing to 4.3 h.", "Together these used 86 vCPU-hours."]}}